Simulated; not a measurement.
{"formula": "MnNi7", "space_group": "Fm-3m", "property": "Bader charges", "method": {"name": "r²SCAN, with Bader's analysis of the density", "program": "our DFT code", "known_error": "In our tests on over 100 crystals, our DFT code's and VASP's mean charges of an element differed by 0.01 e in the median, and by about 0.3 e at most, in perchlorates, where our DFT code's match a calculation with all the electrons."}, "notes": ["Sites are numbered by element in the order of the structure's list, and are given only where an element's atoms differ by 0.05 e or more.", "A Bader charge is not an oxidation state: in a salt it's usually smaller, and in an alloy it also counts how the atoms share the space.", "Our own script averages the atoms' charges, and gives any maximum of the density on a bond between two like atoms of a non-metal or metalloid to those atoms.", "Electrons between the atoms, as in an electride, count as an atom's unless the density has a maximum there.", "The remaining notes are on the crystal's structure and ground state.", "r²SCAN can give a metal moments that are too large, or that the real one lacks, and can choose the wrong order."], "structure": {"cell": {"a": 7.025}, "sites": [["Mn", "4a", 0, 0, 0], ["Ni", "4b", 0.5, 0.5, 0.5], ["Ni", "24d", 0, 0.25, 0.25]], "relaxed_in": "r²SCAN", "starting_structure": "a calculated one from the Alexandria database"}, "values": {"mean_charges_e": {"Mn": 0.67, "Ni": -0.1}, "charges_of_unlike_sites_e": {"Ni1": 0.03, "Ni2": -0.12}, "mean_basin_volumes_Å3": {"Mn": 9.8, "Ni": 11.0}}, "ground_state": {"method": "r²SCAN", "program": "our DFT code", "energy_above_hull_meV_per_atom": 17, "magnetic_order": "ferromagnetic"}, "run_times": {"this_property": ["Our DFT code, r²SCAN single point with Bader charges (8 atoms, 1,024 k-points, spin-polarised): 30 s on 4 vCPUs (AMD EPYC)."]}}